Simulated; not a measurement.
{"formula": "Ca2MnIr4P3", "space_group": "P-4m2", "property": "relaxed structure and formation energy", "method": {"name": "r²SCAN", "program": "our DFT code", "known_error": "On magnetic metals in our tests, it missed measured formation enthalpies by 0.08 eV per atom and volumes by 2% on average. Its competing phases and elements may have used any of our builds. Put on one zero, their energies agreed within 0.13 meV per atom in nine of ten, but about one magnetic run in fifty ended in another state."}, "notes": ["A learned potential took the relaxation's first steps, and DFT finished it. No distortion of lower symmetry was looked for, except any that an order of spins or orbitals brings, so the crystal may be unstable against one.", "The values with spin–orbit coupling rest on a further run, with no atom moved and the spins started along c. All the others leave it out. In our tests on six compounds, our DFT code and VASP differed by 0.01 eV per atom on average in the coupling's effect on the formation energy.", "The hull is built from a list of measured and predicted phases of these elements, in the same method. Most of those were relaxed by a learned potential and then loosely by DFT, which in a few left the potential's cell as it was.", "In our tests the cohesive energies of 22 transition metals missed by 0.4 eV per atom on average, and a compound carries its elements' errors in proportion.", "The states at the Fermi level are averaged over about 0.1 eV.", "A label such as Ir1 counts that element's sites, in the structure's order.", "Our list of phases has no other structure of this formula, so none was compared.", "r²SCAN can give a metal moments that are too large, or that the real one lacks, and can choose the wrong order."], "values": {"formation_energy_eV_per_atom": -0.883, "energy_above_hull_meV_per_atom": 64, "cohesive_energy_eV_per_atom": 5.49, "band_gap_eV": 0.0, "states_at_fermi_level_per_eV_per_atom": 0.35, "unenhanced_sommerfeld_coefficient_mJ_per_K2_per_mol_of_atoms": 0.82, "density_g_per_cm3": 10.2, "volume_Å3_per_atom": 16.23, "magnetic_order": "antiferromagnetic", "kind_of_order_is_decided_in_this_method": true, "net_moment_μB_per_formula_unit": 0.0, "formation_energy_with_spin_orbit_eV_per_atom": -0.867, "band_gap_with_spin_orbit_eV": 0.0, "states_at_fermi_level_with_spin_orbit_per_eV_per_atom": 0.35, "dimensions_of_bonding": 3, "is_polar": false, "nearest_neighbours_Å": {"Ir–P": 2.27, "Mn–Ir": 2.43, "Ca–Ir": 3.08}, "neighbours": {"Ca": "8 Ir (4 at 3.08 and 4 at 3.20 Å), 6 P (4 at 3.09 and 2 at 3.18 Å) and 2 Mn at 3.18 Å [CaP₆ trigonal prism; 1 more P at 3.80 Å]", "Mn": "4 Ir at 2.43 Å, 4 P at 2.87 Å and 4 Ca at 3.18 Å", "Ir1 and Ir2": "4 P at 2.43 Å, 4 Ir at 2.87 Å and 4 Ca at 3.20 Å [IrP₄ tetrahedron, angles 107 to 114°]", "Ir3": "3 P (1 at 2.27 and 2 at 2.43 Å), 2 Mn at 2.43 Å and 4 Ca at 3.08 Å", "P1": "4 Ir at 2.43 Å, 4 Mn at 2.87 Å and 4 Ca at 3.18 Å [distorted PIr₄Mn₄Ca₄ cuboctahedron]", "P2": "5 Ir (1 at 2.27 and 4 at 2.43 Å) and 4 Ca at 3.09 Å"}, "lowest_mixture_of_other_formulas": [{"formula": "CaIr2P2", "space_group": "P3_221", "share_of_atoms": 0.5, "formation_energy_eV_per_atom": -1.026, "structure_is_from": "the Materials Project"}, {"formula": "CaIrP", "space_group": "P2_13", "share_of_atoms": 0.3, "formation_energy_eV_per_atom": -1.132, "structure_is_by_analogy": true}, {"formula": "MnIr", "space_group": "P4/mmm", "share_of_atoms": 0.2, "formation_energy_eV_per_atom": -0.471, "structure_is_by_analogy": true}], "energy_above_that_mixture_meV_per_atom": 64}, "structure": {"cell": {"a": 4.061, "c": 9.846}, "sites": [["Ca", "2g", 0, 0.5, 0.2485], ["Mn", "1a", 0, 0, 0], ["Ir", "1c", 0.5, 0.5, 0.5], ["Ir", "1d", 0, 0, 0.5], ["Ir", "2g", 0, 0.5, 0.8651], ["P", "1b", 0.5, 0.5, 0], ["P", "2g", 0, 0.5, 0.6348]], "relaxed_in": "r²SCAN", "before_relaxation": {"source": "a calculated one from the Alexandria database", "space_group": "P-4m2", "cell": {"a": 4.062, "c": 9.966}, "sites": [["Ca", "2g", 0, 0.5, 0.2488], ["Mn", "1a", 0, 0, 0], ["Ir", "1c", 0.5, 0.5, 0.5], ["Ir", "1d", 0, 0, 0.5], ["Ir", "2g", 0, 0.5, 0.8666], ["P", "1b", 0.5, 0.5, 0], ["P", "2g", 0, 0.5, 0.6355]]}}, "notes_on_the_results": {"notes": ["Through its 6 P, Ca shares faces with 2 Ca, edges with 2 Ca, 2 Mn and 9 Ir, and corners with 8 Ca (Ca–P–Ca 126 to 136°), 4 Mn and 10 Ir. Through its 4 P, Mn shares edges with 4 Ca, 4 Mn and 4 Ir, and corners with 8 Ca, 4 Mn (Mn–P–Mn 180°) and 8 Ir. Through their 4 P, Ir1 and Ir2 each share edges with 4 Ca and 4 Ir, and corners with 8 Ca and 8 Ir (Ir–P–Ir 114 to 123°). Through its 3 P, Ir3 shares edges with 5 Ca and 2 Mn, and corners with 2 Ca, 4 Mn and 10 Ir (Ir–P–Ir 107 to 123°).", "The formation energy is relative to fcc Ca, antiferromagnetic δ-Mn (lower in r²SCAN than its usual form), fcc Ir and black P (measured enthalpies usually start from red P or else from white P, which lies higher)."]}, "run_times": {"relaxation_and_ground_state": ["The learned potential PET-OMat, first guess at the structure, which DFT may not use (10 atoms): 8 s on 4 vCPUs (Intel Xeon).", "Our DFT code, r²SCAN single point, 5 runs (10 atoms, spin-polarised): from 20 s (64 k-points) to 39 s (288 k-points, light settings) on 4 vCPUs (Intel Xeon), summing to 2.8 min.", "Our DFT code, r²SCAN single point, 8 runs (spin-polarised): from 23 s (20 atoms, 144 k-points, light settings) to 57 s (40 atoms, 81 k-points, light settings) on 16 vCPUs (Intel Xeon), summing to 4.8 min.", "Our DFT code, r²SCAN relaxation, 2 runs (spin-polarised): 17 s (10 atoms, 256 k-points, 6 steps) and 41 s (20 atoms, 147 k-points, 5 steps) on 16 vCPUs.", "Our DFT code, r²SCAN single point with band energies (20 atoms, 288 k-points, bands at 87 k-points, spin-polarised): 55 s on 16 vCPUs (AMD EPYC).", "Our DFT code, r²SCAN single point with density of states (20 atoms, 75 k-points, 600-point k-mesh for the density of states, spin-polarised): 54 s on 16 vCPUs (Intel Xeon).", "Our DFT code, r²SCAN+SOC single point with density of states (20 atoms, 75 k-points, 600-point k-mesh for the density of states): 56 s on 16 vCPUs (AMD EPYC).", "Together these used 2.5 vCPU-hours."]}}